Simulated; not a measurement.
{"formula": "PuOsB4", "space_group": "Pbam", "property": "Mössbauer parameters", "of": {"nucleus": "189Os"}, "method": {"name": "r²SCAN", "program": "dft", "known_error": "These runs use the DFT code's usual PAW data, as the ground state did."}, "notes": ["The parameters are for atoms at rest. Velocities are for the γ ray of 36.2 keV. The coupling is eQVzz, for the ground level's tabulated quadrupole moment Q of +860 mb (Stone, IAEA, INDC(NDS)-0833, 2021).", "The hyperfine field rests on the calculated magnetic order, leaves out its orbital and dipolar parts, which can be as large, and isn't given as a value. It has hardly been tested at this nucleus, and may be several times off.", "The isomer shift is against a source of ¹⁸⁹Ir, from the density at the nucleus by a straight line that is fitted to the measured shifts of 5 sites. So few sites, none of them in an alloy, make the known error itself unsure, and three of them are complex ions, which we calculated in salts of our own choice. We haven't compared this nucleus's calculated couplings with measured ones.", "Spin–orbit coupling is left out, which can move the gradients at and beside Pu and Os. In our tests it moved some heavy elements' by next to nothing, and Bi's in Bi₂Se₃ by over half.", "The gradients are those of the magnetic state, whose order, uneven filling of the orbitals or slight distortion can give a site a gradient or an asymmetry that the structure's symmetry forbids.", "Where the asymmetry is near 1, the signs and Vzz's axis say little.", "The remaining notes are on the crystal's structure and ground state.", "A partly filled 5f shell has several states in r²SCAN, and a calculation can end in one that is up to 0.1 eV per atom above the lowest, with another gap and another ranking of the magnetic orders. In our tests, r²SCAN's volumes for metals with moments on plutonium ran from 6% too small to 10% too large.", "The ground state's moments on plutonium are the spins alone, without the orbital moments that spin–orbit coupling brings. The real moments on plutonium, and their order, may be quite different, and in many such metals they vanish.", "DFT can miss strong correlation in the 5f bands of plutonium, so the real states at the Fermi level may be quite different.", "r²SCAN can give a metal moments that are too large, or that the real one lacks, and can choose the wrong order."], "structure": {"cell": {"a": 6.002, "b": 11.627, "c": 3.547}, "sites": [["Pu", "4g", 0.1271, 0.1498, 0], ["Os", "4g", 0.1362, 0.4071, 0], ["B", "4h", 0.0269, 0.6912, 0.5], ["B", "4h", 0.1137, 0.5467, 0.5], ["B", "4h", 0.1367, 0.9688, 0.5], ["B", "4h", 0.2126, 0.8139, 0.5]], "relaxed_in": "r²SCAN", "starting_structure": "a calculated one from the Materials Project"}, "values": {"sites": {"Os": {"isomer_shift_mm_per_s": -0.04, "quadrupole_coupling_mm_per_s": -4.87, "Vzz_1e21_V_per_m2": -6.84, "asymmetry": 0.9, "Vzz_axis": "at 80° to its shortest bond (to B)", "contact_hyperfine_field_T": null}}}, "ground_state": {"method": "r²SCAN", "program": "dft", "energy_above_hull_meV_per_atom": 5, "magnetic_order": "antiferromagnetic"}, "notes_on_the_results": {"notes": ["At Os the calculation gives a contact hyperfine field of size 0.3 T.", "By Löwdin's projections in the DFT code, Os's d orbitals hold 6.70 electrons, and dxy + dx²−y² − (dxz + dyz)/2 − dz² is −0.13, with z along the axis of Vzz. These counts move charge from anions to cations, so they compare only between sites with like neighbours, and to about 0.03 electron. A positive imbalance makes Vzz more positive, but uneven p orbitals, which aren't counted, often outweigh it.", "The remaining notes are on the crystal's structure and ground state.", "The crystal lies 5 meV per atom above another structure of this formula, one from the Materials Project in space group Cmmm.", "Spin–orbit coupling takes the ground state's density of states at the Fermi level from 0.30 to 0.37 per eV per atom."]}, "run_times": {"this_property": ["r²SCAN single point with electric field gradients (48 atoms, 216 k-points, spin-polarised): 1.9 min on 16 vCPUs (Intel Xeon).", "r²SCAN single point with electric field gradients on a coarser k-mesh as a check (48 atoms, 108 k-points, spin-polarised): 2.7 min on 16 vCPUs (Intel Xeon).", "r²SCAN single point (48 atoms, 180 k-points, spin-polarised): 2.1 min on 16 vCPUs (AMD EPYC).", "Together these used 1.8 vCPU-hours."]}}